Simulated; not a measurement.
{"formula": "Rb2LaGaO4", "space_group": "I-4", "property": "effective masses", "method": {"name": "r²SCAN without spin–orbit coupling or phonons, as the bare bands' conductivity masses, averaged over each edge's carriers at 300 K", "program": "The DFT code and BoltzTraP2 26.3.1", "known_error": "We have no test on bands as narrow as its holes', whose masses depend strongly on the functional, and whose real carriers often hop as small polarons, while in our tests the electrons' masses of 12 semiconductors were 8% off HSE06's."}, "notes": ["A carrier's mass is the harmonic mean over directions.", "The distance to the next band is the least at one k-point, among the states within 0.1 eV of the edge.", "Coordinates of k are in the reciprocal axes of the conventional cell.", "The remaining notes are on the crystal's structure and ground state.", "The gap in r²SCAN is typically 20 to 30% too narrow, by our tests."], "values": {"electron_mass_mₑ": 0.48, "electron_masses_by_direction_mₑ": {"in the ab plane": 0.5, "along c": 0.45}, "electron_density_of_states_mass_mₑ": 0.48, "effective_density_of_conduction_states_at_300_K_per_cm3": 8.2e+18, "conduction_bottom_at": "Γ", "distance_to_the_next_conduction_band_eV": 2.1, "hole_mass_mₑ": 6.1, "hole_masses_by_direction_mₑ": {"in the ab plane": 4.6, "along c": 17}, "hole_density_of_states_mass_mₑ": 15, "effective_density_of_valence_states_at_300_K_per_cm3": 1.4e+21, "valence_top_at": "near k = (0.03, 0.56, 0)", "distance_to_the_next_valence_band_eV": 0.0}, "structure": {"cell": {"a": 6.173, "c": 8.362}, "sites": [["Rb", "2a", 0, 0, 0], ["Rb", "2c", 0, 0.5, 0.25], ["La", "2b", 0, 0, 0.5], ["Ga", "2d", 0, 0.5, 0.75], ["O", "8g", 0.1435, 0.2843, 0.6356]], "relaxed_in": "r²SCAN", "starting_structure": "a calculated one from the Alexandria database"}, "ground_state": {"method": "r²SCAN", "program": "dft", "energy_above_hull_meV_per_atom": 83, "magnetic_order": "none"}, "run_times": {"this_property": ["r²SCAN single point with band energies, 4 runs (8 atoms, 4×4×4 k-mesh): from 5 s (bands at 1 k-point) to 23 s (bands at 146 k-points) on 4 vCPUs (Intel Xeon), summing to 46 s.", "r²SCAN single point with band energies, 3 runs (8 atoms, 4×4×4 k-mesh): from 11 s (bands at 298 k-points) to 15 s (bands at 320 k-points) on 16 vCPUs (Intel Xeon), summing to 37 s.", "BoltzTraP2, band interpolation and Boltzmann transport (8 atoms, 5 bands, 471 irreducible k-points): 23 s on 4 vCPUs (AMD EPYC).", "Together these used 14 vCPU-minutes."]}}